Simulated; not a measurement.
{"formula": "La3Ir2Cu3", "space_group": "Cmcm", "property": "optical response and colour of a metal", "method": {"name": "r²SCAN", "program": "dft", "known_error": "In our tests on 21 metals, its reflectance near 633 nm missed the measured one by 4 percentage points in the median, but by 19 to 28 in copper, TiN and AuAl₂, and in an earlier test by 38 in VN."}, "notes": ["The spectrum is that of independent particles, without local fields or spin–orbit coupling. The free electrons' damping isn't calculated, but taken as 0.1 eV. The transitions between bands are smeared by 0.1 eV, and their lifetimes, which would smooth peaks and dips, are left out.", "A reflectance is a flat surface's at normal incidence, and the colour is that of its mirror reflection in daylight. They and ε are means over polarisations. The film is free-standing and has that mean ε, and the sunlight is AM1.5G. The sphere is far smaller than the wavelength, and a value for a range is a mean over photon energy.", "r²SCAN puts the filled d bands of Cu too high, so any transitions from them begin too low, in a true metal by some tenths of an eV. r²SCAN misplaces the f levels of La, so the transitions from or to them are unreliable.", "The lowest plasmon is taken as the first energy at which ε₁ rises through zero with an ε₂ under 2, or under 5 if that zero is sharp. The strongest peak of energy loss can lie far higher. Over 8 eV ε₁ often grazes zero, so the plasmon can be many eV wide, and another zero could have counted. Its energy hasn't been tested against measurement."], "values": {"unscreened_plasma_energy_of_free_electrons_eV": 1.97, "least_unscreened_plasma_energy_over_polarisations_eV": 1.79, "polarisation_of_plasmon_and_onset": "along a", "lowest_plasmon_eV": 11.73, "interband_onset_eV": null, "reflectance_percent": {"450 nm": 53, "550 nm": 52, "633 nm": 53, "650 nm": 53}, "permittivity_at_633_nm": {"ε1": 3.5, "ε2": 22}, "interband_ε2": {"0.5 eV": 79, "0.75 eV": 44, "1 eV": 32, "1.25 eV": 27, "1.5 eV": 23, "2 eV": 21, "3 eV": 14, "5 eV": 6.6}, "colour_CIELAB": {"L*": 77, "a*": 0, "b*": 0, "C*": 0}, "sunlight_absorbed_by_an_opaque_piece_percent": 45, "daylight_through_a_10_nm_film_percent": 22, "width_of_hyperbolic_range_eV": 0.0, "absorption_of_a_small_sphere_in_water_um2_per_um3": {"400 to 700 nm": 14, "700 to 1350 nm": 5.5}, "mean_interband_ε2_from_800_to_2500_nm": 37}, "structure": {"cell": {"a": 4.202, "b": 10.749, "c": 15.848}, "sites": [["La", "4c", 0, 0.0932, 0.25], ["La", "8f", 0, 0.3618, 0.0842], ["Ir", "8f", 0, 0.3331, 0.6187], ["Cu", "4c", 0, 0.8009, 0.25], ["Cu", "8f", 0, 0.0754, 0.0558]], "relaxed_in": "r²SCAN", "starting_structure": "a calculated one from the Alexandria database"}, "ground_state": {"method": "r²SCAN", "program": "dft", "energy_above_hull_meV_per_atom": 49, "magnetic_order": "none"}, "notes_on_the_results": {"notes": ["The free electrons' plasma energy is 1.97 eV (2.2 along a, 1.8 along b and 1.9 along c). The plasmon is given for light polarised along a, where the crystal conducts best. That polarisation's ε₁ first rises through zero at 0.25 eV, but with an ε₂ of 126 that is too damped to count as a plasmon. The lowest zero that is sharp, or has little loss, is the plasmon at 11.73 eV.", "For light polarised along a, the ε₂ of the transitions between bands is already over 1 at 0.3 eV, the lowest energy that is looked at, so no onset is given. A clear window, in which it stays under 1 just above the plasmon, is looked for only where the plasmon lies under 5 eV.", "At 633 nm, by axis, ε is −1.1 + 23i along a, 8.6 + 19i along b and 3.1 + 22i along c. Depending on the polarisation, it reflects 57% along a, 48% along b and 53% along c, a contrast of 8 points by the unrounded values.", "The absorption of a small sphere of it in water has no strong, clear peak between 0.5 and 5 eV, but rises to 80 μm² per μm³ by 5 eV. The sphere's plasmon needs ε₁ near −3.5 and a small ε₂.", "From 1.86 eV to 2.81 eV, ε₁ is negative for one polarisation and positive for another, and that is the widest of several such stretches. But to count as hyperbolic it has to be larger in size than ε₂ in both, and no such range is 0.05 eV wide. Within that stretch it comes nearest at 2.36 eV, where ε is −1.8 + 19i along a, 6.3 + 20i along b and −0.27 + 18i along c."]}, "run_times": {"this_property": ["r²SCAN single point with independent-particle optics (16 atoms, 160 k-points, 40-point k-mesh for the optics, 319 bands, k·p interpolation between the k-points): 6.1 min on 4 vCPUs (Intel Xeon)."]}}